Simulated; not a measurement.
{"formula": "CdTe0.486Se0.514", "space_group": "F-43m", "property": "random alloy", "of": {"alloy": "CdTe1-xSex", "x": 0.514}, "method": {"name": "r²SCAN+rVV10 on a special quasirandom cell of 70 atoms, at 0 K and without the entropy of mixing; the gap is HSE06's without spin–orbit coupling, self-consistent on one k-point, plus what a dense mesh adds in the end members, and with degenerate band edges averaged", "program": "The DFT code, and icet 4.0 for the arrangement", "known_error": "In our tests on 14 alloys of tetrahedral semiconductors, the gap (with spin–orbit coupling, where that was calculated) was on average 0.2 eV narrower than the measured one (mostly at low temperature); outside the nitrides the bowing was on average 0.1 eV off, and usually too small; and six alloys' interaction parameters lay on average 0.03 eV from those fitted to phase diagrams, usually above."}, "notes": ["The distances are means over each shared site's 4 nearest atoms.", "The formation energy is relative to hcp Cd, trigonal Te and trigonal Se.", "Our list of phases has no other structure of this formula, so none was compared."], "structure": {"cell": {"a": 6.3}, "sites": [["Cd", "4a", 0, 0, 0], [{"Te": 0.486, "Se": 0.514}, "4c", 0.25, 0.25, 0.25]], "relaxed_in": "r²SCAN+rVV10", "starting_structure": "one between the relaxed CdTe and CdSe, both begun in the structure of CdTe, which is a measured one from the Crystallography Open Database"}, "values": {"band_gap_eV": 1.42, "band_gap_with_spin_orbit_eV": 1.22, "gap_type": "direct", "valence_top_at": "Γ", "conduction_bottom_at": "Γ", "bowing_at_this_x_eV": 0.5, "bowing_with_spin_orbit_eV": 0.55, "end_members_gaps_in_this_structure_eV": {"CdTe": 1.57, "CdSe": 1.52}, "mixing_energy_meV_per_atom": 9.9, "interaction_parameter_eV_per_shared_site": 0.08, "formation_energy_eV_per_atom": -0.614, "density_g_per_cm3": 5.71, "volume_Å3_per_atom": 31.26, "volume_above_vegards_law_percent": -0.2, "mean_nearest_neighbour_distances_Å": {"Cd–Te": 2.81, "Cd–Se": 2.66}}, "ground_state": {"method": "r²SCAN+rVV10", "program": "dft", "energy_above_hull_meV_per_atom": 10}, "notes_on_the_results": {"notes": ["The gap with spin–orbit coupling is HSE06's, less the 0.20 eV that the coupling takes from r²SCAN+rVV10's gap in this cell.", "The structure is the supercell's average, in CdTe's symmetry, and the atoms lie up to 0.27 Å from its sites. A learned potential took the relaxation's first steps, and DFT finished it."]}, "run_times": {"this_property": ["r²SCAN+rVV10 single point, 7 runs (2 atoms): from 3 s (8×8×8 k-mesh) to 13 s (5×5×5 k-mesh) on 4 vCPUs, summing to 53 s.", "r²SCAN+rVV10 relaxation, 2 runs (2 atoms): 12 s (5×5×5 k-mesh, 5 steps) and 19 s (7×7×7 k-mesh, 4 steps) on 4 vCPUs (Intel Xeon).", "r²SCAN+rVV10 relaxation (70 atoms, 2×2×2 k-mesh, 4 steps): 11 min on 16 vCPUs (AMD EPYC).", "r²SCAN+rVV10 single point with band energies, 6 runs (2 atoms): from 2 s (5×5×5 k-mesh, bands at 2 k-points) to 4 s (35 k-points, bands at 2 k-points) on 4 vCPUs, summing to 19 s.", "r²SCAN+rVV10 single point with band energies (70 atoms, 1 k-point, bands at 1 k-point): 60 s on 16 vCPUs (AMD EPYC).", "r²SCAN+rVV10+SOC single point with band energies, 4 runs (2 atoms): from 7 s (35 k-points, bands at 2 k-points) to 15 s (5×5×5 k-mesh, bands at 6 k-points) on 4 vCPUs, summing to 44 s.", "r²SCAN+rVV10+SOC single point with band energies (70 atoms, 1 k-point, bands at 1 k-point): 44 min on 16 vCPUs (AMD EPYC).", "The learned potential PET-MAD, relaxations of the shaken end members, with the choice of their supercell (70 atoms): 28 s on 4 vCPUs (Intel Xeon).", "HSE06 single point with band energies, 4 runs (2 atoms, bands at 2 k-points): from 7 s (6×6×6 k-mesh) to 18 s (35 k-points) on 16 vCPUs (AMD EPYC), summing to 41 s.", "icet and the learned potential PET-MAD, search for a special quasirandom structure, and its relaxation to start DFT from (70 atoms): 24 s on 4 vCPUs (Intel Xeon).", "HSE06 single point with unfolded bands (70 atoms, 1 k-point, bands at 1 k-point): 7.1 min on 32 vCPUs (AMD EPYC).", "Together these used 19 vCPU-hours.", "Of these, the runs added for a random alloy's supercell used 19 vCPU-hours.", "Its runs, timed or not, include those on its pure end members."]}}